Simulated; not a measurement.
{"formula": "TbTmH2Br4", "space_group": "P-6m2", "property": "band gap", "method": {"name": "HSE06, without phonons or spin–orbit coupling", "program": "our DFT code"}, "notes": ["HSE06's band edges were sought on its k-mesh, at points where the ground state's bands lie at or near their edges, and where its own levels pointed to a narrower gap. So a place that symmetry doesn't fix is usually taken from those bands, and is only rough.", "Real 4f levels can lie within the gap, and absorb light below it.", "Coordinates of k are in the reciprocal axes of the conventional cell.", "The remaining notes are on the crystal's structure and ground state.", "Tb and Tm are calculated as trivalent, with their 4f electrons held in the core, so those moments and levels are left out. Their PAW files are pslibrary's, regenerated with an added f projector that was set by agreement with VASP.", "Tm's empty 4f level may really lie below the conduction band, and narrow the gap."], "structure": {"cell": {"a": 3.782, "c": 13.966}, "sites": [["Tb", "1a", 0, 0, 0], ["Tm", "1b", 0, 0, 0.5], ["H", "1c", "1/3", "2/3", 0], ["H", "1f", "2/3", "1/3", 0.5], ["Br", "2h", "1/3", "2/3", 0.3657], ["Br", "2i", "2/3", "1/3", 0.1378]], "relaxed_in": "r²SCAN+rVV10", "starting_structure": "a calculated one from the Open Quantum Materials Database"}, "values": {"band_gap_eV": 4.59, "gap_type": "indirect", "valence_top_at": "Γ", "conduction_bottom_at": "near k = (0.15, 0.03, 0)", "least_direct_gap_eV": 4.68, "least_direct_gap_at": "Γ"}, "ground_state": {"method": "r²SCAN+rVV10", "program": "our DFT code", "energy_above_hull_meV_per_atom": 2, "band_gap_eV": 4.03, "magnetic_order_without_4f_moments": "none"}, "notes_on_the_results": {"on_the_method": {"known_error": "In our tests on ten ionic halides to which it gave 4 to 6 eV, HSE06 was 1.1 to 2.6 eV narrower than the measured band gap."}}, "run_times": {"this_property": ["Our DFT code, HSE06 single point with band energies (8 atoms, 50 k-points, bands at 1 k-point): 31 s on 16 vCPUs (Intel Xeon)."]}}